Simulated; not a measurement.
{"formula": "CaCrSiO5", "space_group": "C2/c", "property": "refractive index and optical absorption", "method": {"name": "r²SCAN+U by independent particles, moved to HSE06's gap, without excitons, local fields, phonons or spin–orbit coupling", "program": "dft", "known_error": "We have no test on magnets, and in our tests on 54 other crystals with direct gaps over 1.2 eV, it missed the refractive index measured below the gap by 3% on average."}, "notes": ["HSE06 can hold up moments and open a false gap in a compound that is really a metal, as many with one d electron or a mixed valence are.", "The onsets share the error of HSE06's gap. In our tests on 44 magnetic insulators of 3d metals, HSE06 missed the measured gap, mostly an edge of absorption, by 0.7 eV on average, and was usually too wide.", "Coordinates of k are in the reciprocal axes of the conventional cell.", "The remaining notes are on the crystal's structure and ground state.", "r²SCAN+U can choose the wrong magnetic order, or give one to a crystal that really has none."], "caution": "Some of these results are doubtful; see the notes after them.", "values": {"refractive_index_at_long_wavelengths": 2.73, "electronic_permittivity": 8.73, "refractive_index_at_589_nm": 5.52, "refractive_index_at_589_nm_by_polarisation": {"perpendicular to the bc plane": 1.99, "along b": 2.21, "along c": 12.34}, "birefringence_at_long_wavelengths": 2.429, "birefringence_at_589_nm": 10.349, "abbe_number": null, "onset_of_direct_absorption_at_1_per_μm_eV": 1.99, "onset_above_band_gap_eV": 0.44, "onset_of_direct_absorption_at_10_per_μm_eV": 1.99, "direct_absorption_at_589_nm_per_μm": 66, "efficiency_of_an_ideal_solar_cell_0.5_μm_thick_by_direct_absorption_percent": 16.7}, "structure": {"cell": {"a": 6.507, "b": 8.619, "c": 6.867, "beta": 113.72}, "sites": [["Ca", "4e", 0, 0.3314, 0.25], ["Cr", "4a", 0, 0, 0], ["Si", "4e", 0, 0.6831, 0.25], ["O", "4e", 0, 0.0588, 0.25], ["O", "8f", 0.103, 0.2115, 0.6124], ["O", "8f", 0.1873, 0.4348, 0.9119]], "relaxed_in": "r²SCAN+U (U = 1 eV on Cr)", "starting_structure": "a calculated one from the Open Quantum Materials Database"}, "ground_state": {"method": "r²SCAN+U", "program": "dft", "energy_above_hull_meV_per_atom": 40, "magnetic_order": "ferromagnetic", "kind_of_order_is_decided_in_this_method": false}, "notes_on_the_results": {"notes": ["Every transition is moved up by 1.79 eV, which makes the least direct gap 1.99 eV, as in HSE06. The band gap in HSE06 is 1.55 eV, and without phonons nothing is absorbed between the two.", "The transition across r²SCAN+U's least direct gap, at a point near k = (0.78, 0.02, −0.55), is weak: its Kane energy 2|p|²/m is 0.66 eV, as a mean over polarisations. No transition at that point up to 3.0 eV higher has a mean Kane energy of 1 eV. But absorption is strong just above that gap, so the transition across the least direct gap doesn't describe the edge.", "The polarisations' onsets lie close together: their spread, from where one reaches 1 per μm to where all do, is 0.05 eV.", "Up to 9 eV, the mean ε₂, smoothed by 0.1 eV, has peaks of 48 at 2.1 eV, 1.3 at 3.6 eV, 1.0 at 4.0 eV and 4.2 at 6.6 eV.", "Light of 589 nm lies above the direct gap, so the index there is the real part of a complex one, which we haven't tested and which can change fast with the wavelength. The mean index doesn't rise from 656 nm to 486, where it is 4.27 and 1.52, so it has no Abbe number.", "The mean indices, the absorption, its onsets and the efficiency are from n and k averaged over the three principal polarisations, whose permittivities are the eigenvalues of the complex tensor. The electronic permittivity is the mean of those eigenvalues in the static limit, and so needn't be the mean index squared. At 589 nm the three polarisations have indices of 2.00, 2.21 and 12.34, and coefficients 4πk/λ of 2.2, 5.6 and 190 per μm. Where the polarisations differ much, a real film or powder can be far from their mean, depending on its grains' size and orientation.", "Sunlight (AM1.5G) offers 27.3 mA/cm² above the band gap of 1.55 eV, of which a film 500 nm thick on a mirror, with no reflection at its front, absorbs 14.7 by direct transitions. With only the radiative loss of a perfect absorber with that gap, a film's efficiency would be 16.7%. With so indirect a gap a real film also absorbs with a phonon's help, as silicon does, and could be far more efficient. That is as uncertain as the absorption near the edge.", "Part of the solar current comes from photon energies at which a polarisation has a negative ε₁, and a flat face would reflect over 90% of its light. Leaving those k out would lower the efficiency from 16.7 to 15.0%.", "The shift exceeds the gap that it corrects, so the strength of the absorption near the edge is uncertain. Where that absorption is strong, the index is uncertain too, even at long wavelengths. In a magnet one shift for all transitions is crude, and those within an ion's own shell, which colour many such crystals, are missing.", "The remaining notes are on the crystal's structure and ground state.", "The magnetic order is undecided, since the lowest states are too close to rank with confidence.", "The gap depends on the order: in r²SCAN+U and on the same k-points, another state, with opposed spins and no net moment, has a gap that is 0.10 eV wider.", "In our tests on oxides of tetravalent or pentavalent Cr, so narrow a gap in r²SCAN with a U was typically a quarter of HSE06's. So it may be several times too narrow, though the only one that we could set against measurement was too wide."]}, "run_times": {"this_property": ["HSE06 single point with band energies (16 atoms, 45 k-points, bands at 9 k-points, spin-polarised): 43 s on 16 vCPUs (AMD EPYC).", "r²SCAN+U single point with independent-particle optics (16 atoms, 240 k-points, 122 bands, k·p interpolation between the k-points, spin-polarised): 67 s on 16 vCPUs (AMD EPYC).", "r²SCAN+U single point with independent-particle optics (16 atoms, 240 k-points, 1 k-point for the optics, 39 empty bands, spin-polarised): 36 s on 16 vCPUs (AMD EPYC).", "Together these used 39 vCPU-minutes."]}}